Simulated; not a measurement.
{"material": "amorphous SiO₂/largely crystalline HfO₂ with an oxide layer of 75% Ga and 25% La", "family": "dipole layers between amorphous silica and largely crystalline hafnia", "design": {"dopant": "Ga", "codopant": "La", "share": 25}, "added_cations_1e14_per_cm2": {"Ga": 5.44, "La": 1.81}, "method": "Learned potentials made this structure. NEP89 quenched the two films, and PET-MAD relaxed them, and then, with every mass set to 25 u, melted the middle of the stack at 5000 K, held it at 3200 K for 4.5 ps, cooled it to 1400 K in 9 ps and then to 100 K, and relaxed it. r²SCAN at 500 eV (PAW, Γ point, dipole correction) then relaxed it for up to 12 steps, towards 0.12 eV/Å. Atoms tagged 0 stayed where the potentials put them, and those tagged 2 moved as one body. The undoped stacks' and crystalline oxides' values were calculated beforehand in the DFT code, with the same PAW files. A threshold shift is the vacuum step of a blank, which is the same stack with a layer of HfO₂, less this stack's.", "check_against_measurements": "This method missed its check: for six elements, differences between mean shifts were 0.32 V off, where 0.25 was allowed and predicting no change gives 0.44. That supports a large change's direction, and not its size. The other quantities are unchecked. No measured shift was compared for Ga.", "limits": "There is no silicon channel, gate metal or fixed charge, and the layer was put at the interface by hand. The potentials have no explicit long-range electrostatics. PET-MAD's energies favour large dipoles more than r²SCAN's do, so it probably exaggerates differences between layers. The slab's free faces can set its gap. The melt's height is fixed by an assumed volume for each oxide, which the added thickness mostly repeats.", "note": "This is one small glass. Its step scatters from glass to glass by 0.6 to 1.2 V, depending on the layer, so only the mean of many is a prediction. A state's shares are as the DFT code divides it among the atoms, and another division would give other shares.", "zero_of_the_shifts": "The blank only adds HfO₂ to HfO₂, which should shift nothing, yet its vacuum step lies 0.26 ± 0.05 V from that of the stack with no layer, for an unknown cause. So the zero of these shifts is unsure by about that much, and those from the blank were mostly more negative than the measured ones. This layer's mean shift is negative from the blank and positive from the stack with no layer, so the calculation doesn't show which way it moves a threshold.", "threshold_shift_of_all_cells_V": {"mean": -0.151, "standard_error": 0.07, "cells": 128, "mean_from_the_stack_with_no_layer": 0.114}, "r2SCAN": {"vacuum_step_hafnia_less_silica_eV": -1.559, "slab_gap_eV": 3.045, "highest_filled_state_shares": {"Si": 0.01, "O": 0.95, "Hf": 0.01, "La": 0.0, "Ga": 0.04}, "lowest_empty_state_shares": {"Si": 0.02, "O": 0.48, "Hf": 0.03, "La": 0.01, "Ga": 0.47}, "threshold_shift_V": 0.019, "largest_force_left_eV_per_angstrom": 0.065, "dopants": {"Ga": {"effective_coordination_number": 3.97, "oxygen_bond_angstrom": 1.868, "share_of_its_oxygens_on_Si": 0.21, "share_of_its_oxygens_on_Hf": 0.68}, "La": {"effective_coordination_number": 5.26, "oxygen_bond_angstrom": 2.442, "share_of_its_oxygens_on_Si": 0.31, "share_of_its_oxygens_on_Hf": 0.77}}, "Si_O_Si_bridges": 44, "oxygens_on_one_Si": 8, "O_O_bonds": 0}, "structure_from_the_learned_potentials": {"cell_angstrom": [10.5, 10.5, 29.0], "elements": "Si O Si O O O O Si Si Si O Si Si O O O O O Si O O O Si Si O O Si O O Si Si O Si O O O O O Si O O Si O O O O O Si Si O O O O Si Si O O O O O O Si Si O O O O Si O Si O O O Hf Hf O Hf Hf O Hf Hf O O O O O O O O O Hf Hf Hf O O O O O O O Hf Hf Hf Hf O O O O Hf O O O Hf O O Hf O O O O O Hf O O O O O Hf O O O O Hf O Hf Hf Hf Hf O O O O O Hf La O Ga Ga O O O O O O Ga O Ga O Ga O O O Ga La", "tags": "11111001000011011001110101010110000100111000010100101100000111001011101122211121121121111122211112121112121211111212221211212212111211111211122111111111111111111111", "positions_angstrom": [[6.372, 6.949, 9.601], [0.655, 10.029, 12.035], [1.785, 4.426, 10.579], [3.351, 0.871, 12.028], [7.244, 0.395, 9.765], [4.228, 0.771, 5.963], [3.615, 0.023, 8.318], [10.21, 6.453, 10.102], [8.544, 1.323, 6.079], [1.654, 8.799, 6.584], [7.317, 7.693, 6.061], [6.32, 3.353, 6.116], [7.665, 4.667, 10.804], [7.332, 3.461, 9.77], [10.498, 6.438, 8.505], [6.563, 5.873, 10.805], [9.02, 5.406, 10.405], [3.289, 8.769, 6.414], [4.272, 9.977, 6.933], [6.712, 8.401, 10.254], [2.905, 8.818, 11.613], [7.308, 2.291, 14.247], [1.027, 1.058, 5.795], [5.896, 3.026, 9.149], [3.034, 5.487, 7.98], [5.066, 1.991, 10.112], [7.544, 6.204, 6.703], [9.963, 7.948, 10.689], [8.376, 9.32, 7.944], [4.839, 1.376, 11.623], [6.564, 3.373, 13.309], [3.107, 3.1, 7.09], [0.102, 6.146, 6.925], [7.594, 2.522, 5.531], [7.888, 10.376, 5.664], [5.927, 0.12, 15.245], [9.104, 5.886, 6.396], [1.35, 9.315, 8.125], [2.24, 10.263, 11.464], [9.784, 10.458, 9.836], [0.95, 5.797, 10.882], [2.081, 4.222, 7.625], [1.308, 1.248, 7.4], [0.946, 4.78, 6.617], [2.177, 1.953, 5.017], [1.536, 3.22, 11.579], [8.712, 1.345, 7.724], [6.993, 9.832, 10.972], [7.343, 9.203, 6.664], [6.665, 4.953, 6.123], [5.302, 2.566, 12.633], [1.139, 9.95, 5.536], [5.829, 0.041, 11.846], [4.025, 5.536, 9.236], [8.544, 0.18, 8.848], [5.803, 9.532, 7.055], [6.145, 2.661, 7.594], [0.892, 7.412, 6.275], [7.179, 6.339, 8.282], [8.1, 5.198, 16.236], [1.481, 3.818, 9.085], [1.8, 1.575, 15.921], [2.012, 0.276, 8.512], [4.918, 3.121, 5.279], [3.289, 5.131, 10.629], [10.025, 1.533, 5.435], [1.867, 0.534, 10.063], [9.89, 9.507, 11.161], [5.098, 4.394, 8.999], [3.613, 2.255, 5.79], [4.777, 6.97, 9.29], [8.38, 9.71, 11.88], [2.121, 9.6, 22.134], [9.127, 7.929, 23.265], [0.388, 5.492, 21.656], [0.462, 3.673, 20.51], [9.045, 2.552, 21.029], [7.637, 4.529, 18.151], [9.137, 4.502, 22.162], [7.148, 6.329, 14.839], [8.805, 7.951, 19.672], [7.378, 6.684, 23.393], [7.455, 6.201, 19.647], [5.254, 7.366, 17.492], [5.625, 1.536, 22.839], [9.96, 3.469, 13.89], [9.544, 2.097, 19.006], [8.769, 6.239, 13.852], [0.444, 6.545, 19.734], [5.68, 4.63, 17.806], [3.868, 0.201, 22.672], [7.369, 0.2, 22.683], [5.625, 7.937, 23.258], [4.026, 6.209, 19.682], [3.896, 3.597, 20.63], [1.831, 9.925, 18.307], [5.248, 1.782, 18.846], [3.88, 9.123, 23.975], [0.529, 5.128, 15.969], [9.128, 1.532, 22.855], [2.266, 8.872, 16.314], [3.654, 0.556, 18.666], [5.446, 7.825, 19.503], [3.888, 5.495, 21.655], [8.958, 0.181, 15.462], [2.127, 1.536, 22.837], [7.421, 1.251, 20.92], [2.116, 7.03, 21.458], [5.339, 8.787, 15.768], [3.805, 1.057, 20.836], [0.34, 8.1, 16.167], [3.541, 8.894, 14.756], [2.223, 2.634, 21.143], [5.638, 4.509, 22.152], [9.704, 4.754, 18.272], [0.367, 0.198, 22.682], [5.618, 7.029, 21.452], [3.877, 6.682, 23.396], [2.199, 7.444, 18.003], [0.373, 9.118, 23.983], [3.768, 4.301, 16.182], [0.251, 0.386, 19.047], [7.367, 9.122, 23.983], [3.87, 9.054, 19.768], [2.137, 4.506, 22.153], [0.378, 6.678, 23.402], [7.389, 3.68, 20.266], [7.393, 5.493, 21.654], [1.923, 1.886, 19.203], [0.093, 9.102, 20.001], [3.112, 1.674, 16.914], [5.626, 9.602, 22.123], [3.879, 5.766, 17.603], [9.248, 10.216, 17.858], [0.681, 3.442, 18.401], [0.412, 6.416, 17.584], [5.636, 2.465, 20.819], [2.124, 7.932, 23.263], [2.003, 4.858, 18.118], [9.15, 7.452, 17.82], [0.271, 1.129, 20.948], [9.13, 7.026, 21.457], [9.121, 9.596, 22.137], [1.935, 8.198, 19.797], [3.458, 7.2, 13.128], [2.136, 5.154, 13.525], [1.156, 3.503, 13.306], [7.49, 0.55, 14.528], [2.934, 6.69, 15.853], [7.11, 8.896, 19.607], [2.022, 2.672, 14.756], [5.525, 7.374, 14.234], [4.133, 9.724, 17.166], [7.472, 8.233, 15.757], [2.31, 4.962, 15.308], [0.426, 2.001, 16.878], [8.98, 1.409, 16.989], [7.606, 3.964, 12.237], [9.548, 4.893, 14.862], [6.087, 4.556, 14.294], [1.514, 0.061, 15.532], [7.664, 2.651, 17.188], [9.118, 8.883, 16.421], [5.321, 2.656, 16.38]]}, "structure_after_r2SCAN": {"cell_angstrom": [10.5, 10.5, 29.0], "elements": "Si O Si O O O O Si Si Si O Si Si O O O O O Si O O O Si Si O O Si O O Si Si O Si O O O O O Si O O Si O O O O O Si Si O O O O Si Si O O O O O O Si Si O O O O Si O Si O O O Hf Hf O Hf Hf O Hf Hf O O O O O O O O O Hf Hf Hf O O O O O O O Hf Hf Hf Hf O O O O Hf O O O Hf O O Hf O O O O O Hf O O O O O Hf O O O O Hf O Hf Hf Hf Hf O O O O O Hf La O Ga Ga O O O O O O Ga O Ga O Ga O O O Ga La", "tags": "11111001000011011001110101010110000100111000010100101100000111001011101122211121121121111122211112121112121211111212221211212212111211111211122111111111111111111111", "positions_angstrom": [[6.378, 6.946, 9.604], [0.658, 10.03, 12.026], [1.787, 4.411, 10.576], [3.357, 0.86, 12.019], [7.245, 0.396, 9.762], [4.228, 0.771, 5.963], [3.615, 0.023, 8.318], [10.221, 6.447, 10.101], [8.544, 1.323, 6.079], [1.654, 8.799, 6.584], [7.317, 7.693, 6.061], [6.32, 3.353, 6.116], [7.682, 4.657, 10.8], [7.341, 3.459, 9.76], [10.498, 6.438, 8.505], [6.59, 5.872, 10.807], [9.042, 5.39, 10.41], [3.289, 8.769, 6.414], [4.272, 9.977, 6.933], [6.706, 8.403, 10.256], [2.894, 8.812, 11.568], [7.221, 2.356, 14.303], [1.027, 1.058, 5.795], [5.902, 3.025, 9.148], [3.034, 5.487, 7.98], [5.069, 1.986, 10.102], [7.544, 6.204, 6.703], [9.976, 7.942, 10.689], [8.376, 9.32, 7.944], [4.838, 1.377, 11.614], [6.523, 3.408, 13.29], [3.107, 3.1, 7.09], [0.102, 6.146, 6.925], [7.594, 2.522, 5.531], [7.888, 10.376, 5.664], [5.904, 0.166, 15.261], [9.104, 5.886, 6.396], [1.35, 9.315, 8.125], [2.238, 10.261, 11.45], [9.787, 10.452, 9.83], [0.966, 5.791, 10.872], [2.081, 4.222, 7.625], [1.308, 1.248, 7.4], [0.946, 4.78, 6.617], [2.177, 1.953, 5.017], [1.527, 3.205, 11.571], [8.712, 1.345, 7.724], [7.001, 9.835, 10.969], [7.343, 9.203, 6.664], [6.665, 4.953, 6.123], [5.276, 2.581, 12.62], [1.139, 9.95, 5.536], [5.851, 0.06, 11.853], [4.027, 5.526, 9.236], [8.544, 0.18, 8.848], [5.803, 9.532, 7.055], [6.145, 2.661, 7.594], [0.892, 7.412, 6.275], [7.179, 6.339, 8.282], [8.046, 5.198, 16.196], [1.484, 3.809, 9.08], [1.764, 1.572, 15.911], [2.012, 0.276, 8.512], [4.918, 3.121, 5.279], [3.296, 5.099, 10.625], [10.025, 1.533, 5.435], [1.864, 0.547, 10.059], [9.894, 9.503, 11.153], [5.107, 4.396, 8.996], [3.613, 2.255, 5.79], [4.78, 6.958, 9.305], [8.387, 9.7, 11.869], [2.094, 9.579, 22.108], [9.1, 7.908, 23.239], [0.361, 5.471, 21.63], [0.43, 3.66, 20.492], [9.016, 2.534, 21.009], [7.604, 4.529, 18.116], [9.11, 4.482, 22.136], [7.121, 6.359, 14.802], [8.785, 7.933, 19.645], [7.351, 6.663, 23.366], [7.428, 6.185, 19.625], [5.228, 7.368, 17.46], [5.599, 1.516, 22.813], [9.924, 3.455, 13.852], [9.513, 2.075, 18.989], [8.731, 6.245, 13.802], [0.416, 6.521, 19.702], [5.648, 4.636, 17.783], [3.842, 0.18, 22.646], [7.343, 0.18, 22.657], [5.598, 7.916, 23.232], [3.995, 6.194, 19.652], [3.869, 3.578, 20.616], [1.821, 9.912, 18.307], [5.22, 1.772, 18.826], [3.853, 9.102, 23.949], [0.472, 5.145, 15.919], [9.101, 1.512, 22.829], [2.252, 8.869, 16.3], [3.63, 0.548, 18.649], [5.43, 7.803, 19.476], [3.861, 5.474, 21.629], [8.92, 0.222, 15.47], [2.1, 1.516, 22.811], [7.396, 1.232, 20.898], [2.09, 7.009, 21.432], [5.322, 8.818, 15.744], [3.774, 1.036, 20.812], [0.311, 8.119, 16.158], [3.522, 8.913, 14.745], [2.197, 2.612, 21.126], [5.611, 4.488, 22.126], [9.671, 4.742, 18.233], [0.34, 0.178, 22.656], [5.592, 7.008, 21.426], [3.851, 6.661, 23.369], [2.167, 7.432, 17.977], [0.346, 9.098, 23.957], [3.74, 4.32, 16.138], [0.236, 0.362, 19.036], [7.34, 9.101, 23.957], [3.858, 9.034, 19.753], [2.11, 4.486, 22.127], [0.351, 6.657, 23.376], [7.365, 3.661, 20.241], [7.366, 5.472, 21.628], [1.894, 1.876, 19.191], [0.075, 9.079, 19.985], [3.078, 1.668, 16.902], [5.6, 9.581, 22.097], [3.848, 5.772, 17.562], [9.226, 10.202, 17.854], [0.649, 3.442, 18.393], [0.375, 6.41, 17.538], [5.613, 2.444, 20.79], [2.097, 7.911, 23.237], [1.963, 4.847, 18.056], [9.111, 7.439, 17.792], [0.246, 1.115, 20.929], [9.104, 7.005, 21.431], [9.094, 9.575, 22.111], [1.922, 8.174, 19.771], [3.413, 7.199, 13.124], [2.093, 5.152, 13.506], [1.128, 3.502, 13.288], [7.46, 0.612, 14.538], [2.878, 6.705, 15.818], [7.09, 8.878, 19.61], [1.978, 2.667, 14.748], [5.514, 7.428, 14.192], [4.113, 9.72, 17.153], [7.453, 8.261, 15.737], [2.261, 4.968, 15.291], [0.397, 1.995, 16.874], [8.951, 1.412, 17.019], [7.604, 3.933, 12.224], [9.497, 4.885, 14.806], [6.037, 4.624, 14.223], [1.487, 0.055, 15.529], [7.626, 2.649, 17.199], [9.097, 8.901, 16.402], [5.282, 2.664, 16.342]]}, "run_times": ["melt and quench of 2 cells with the learned potential PET-MAD, 64 runs (164 atoms): 2,254 to 5,695 s each on 4 vCPUs (AMD EPYC, Intel Xeon).", "r²SCAN relaxation, 128 runs (164 atoms): 129 to 1,368 s each on 16 vCPUs (AMD EPYC, Intel Xeon).", "HSE06 single point, 4 runs (164 atoms): 398 to 776 s each on 16 vCPUs (AMD EPYC)."]}